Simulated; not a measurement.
{"formula": "Sr2TiRuO6", "space_group": "I4/m", "property": "lattice thermal conductivity", "of": {"temperature_K": 300}, "method": {"name": "the phonons' Boltzmann equation with three-phonon, four-phonon and isotope scattering but none by electrons or spins, and wave-like tunnelling between branches, on forces from r²SCAN", "program": "The DFT code, phono3py 4.13 and FourPhonon 1.3, with our own scripts for the force constants", "known_error": "Our test against measurement left out runs that failed such a check."}, "notes": ["The crystal is taken as perfectly ordered, and any mixing of its elements on one kind of site, as in a solid solution, would usually lower the conductivity, and greatly if their masses differ widely.", "An element's sites are numbered in the order in which the structure lists them.", "The supercells' electrons are smeared by 0.2 eV, which weakens any anomaly that comes from the Fermi surface.", "Wavevectors q are in the reciprocal axes of the conventional cell.", "The remaining notes are on the crystal's structure and ground state.", "Without a U, r²SCAN can turn an insulating oxide or halide with moments into a metal.", "r²SCAN can give a metal moments that are too large, or that the real one lacks, and can choose the wrong order."], "caution": "Some of these results are doubtful; see the notes after them.", "values": {"conductivity_W_per_m_K": null}, "structure": {"cell": {"a": 5.53, "c": 7.845}, "sites": [["Sr", "4d", 0, 0.5, 0.25], ["Ti", "2a", 0, 0, 0], ["Ru", "2b", 0, 0, 0.5], ["O", "4e", 0, 0, 0.2487], ["O", "8h", 0.23, 0.2671, 0]], "relaxed_in": "r²SCAN", "starting_structure": "a calculated one from the Open Quantum Materials Database"}, "ground_state": {"method": "r²SCAN", "program": "dft", "energy_above_hull_meV_per_atom": 0, "magnetic_order": "ferromagnetic"}, "notes_on_the_results": {"notes": ["The conductivity isn't settled, since the fitted force constants miss the cubic forces by 25.7%, where the limit is 25%. That is a failure of the fit, which in a magnet or a metal can come of the electrons changing their state as the atoms move.", "The solution itself came to 4.56 W/(m K), as a mean over directions. That and the figures below may be far off, and count as no values. The force constants were fitted to the forces in 32 randomly displaced supercells, without the long-range forces of Born charges, which need a gap.", "By direction, the solution came to 4.29 W/(m K) in the plane of a and b, and 5.09 along c.", "The forces are those of the ferromagnetic state that was calculated, at 0 K. Heat that the spins carry is left out, and so is their scattering of phonons. That scattering would lower the lattice's part, above all where the spins are disordered. In r²SCAN the crystal has no gap, or one of under 0.1 eV. Heat that electrons carry, which is most of a good metal's, is left out, and so is their scattering of phonons. In our test, InAs, InSb and black phosphorus, whose calculated gaps are under 0.1 eV, came within 13% of their measured conductivities. Cu, TiC and θ-TaN came within 15% of the lattice's part in published calculations that have that scattering, but W was 4 times as high. Al was about 2 to 3.5 times as high as published even without it. TiN, HfN, TaC and NbC, which were checked for their high values, were 4 to 9 times as high as published lattice parts.", "The heat capacity is 2.78 MJ/(m³ K). In displacements as large as classical thermal motion's, the cubic forces are 14% of the harmonic ones. The strongest bonds set that figure, which says little of a loosely held atom. Over all the modes, most of which carry little heat, the phonons' widths are on average 2.9% of their frequencies. Four-phonon collisions make 15% of the scattering of those that carry the heat.", "Half of the heat is carried by phonons below 146 cm⁻¹, and nine tenths below 338, in a spectrum that reaches 805 and whose widest gap runs from 603 to 762. Half is carried by free paths of over 3.6 nm, in modes that hold 8.0% of the heat capacity. Half is carried by phonons that are faster than 3.3 km/s, and half by those that live longer than 1.1 ps. These medians follow whichever modes still carry the heat, so more scattering can raise them.", "By frequency, in steps of 50 cm⁻¹ from zero, the shares of the heat are 13, 27, 11, 21, 10, 5, 4 and 5%, with 4% above 400. By branch, counted from the lowest at each wavevector, the first 6 carry 14, 16, 8, 5, 3 and 1%, and the other 24 together 53%.", "These are the 8 modes with the largest shares of the heat on this mesh of 810 wavevectors, each with its number of equivalent wavevectors, its frequency, speed and lifetime, and their joint share: branch 3 at q = (1/9, 0, 0), ×4, 48 cm⁻¹, 7.0 km/s, 7.2 ps, 2.5%; branch 1 at q = (0, 0, 1/5), ×2, 33 cm⁻¹, 3.9 km/s, 22 ps, 1.6%; branch 2 at q = (0, 0, 1/5), ×2, 33 cm⁻¹, 3.9 km/s, 22 ps, 1.6%; branch 2 at q = (1/9, 1/9, 0), ×4, 38 cm⁻¹, 3.8 km/s, 15 ps, 1.4%; branch 2 at q = (1/9, 0, 0), ×4, 29 cm⁻¹, 4.2 km/s, 10 ps, 1.3%; branch 3 at q = (1/9, 0, 1/5), ×8, 73 cm⁻¹, 5.8 km/s, 2.6 ps, 1.3%; branch 2 at q = (1/9, 0, 1/5), ×8, 44 cm⁻¹, 3.8 km/s, 6.0 ps, 1.3%; branch 4 at q = (1/9, 1/9, 0), ×4, 68 cm⁻¹, 6.4 km/s, 4.2 ps, 1.1%. The modes nearest Γ also stand for the longer waves that the mesh misses, so their shares, and those of the lowest frequencies, depend on the mesh.", "It would be 19% higher without four-phonon scattering, the same with one isotope of each element, and 5% lower by relaxation times, which treat every collision as resisting the flow. Tunnelling between modes gives 12% of it, or 0.53 W/(m K), which is left out of the shares of the heat above. Our own correction for the longest sound waves, which phono3py's mesh samples poorly, gives 6% of the conductivity. In grains of 100 nm, whose walls scatter every phonon, it is 4.17 W/(m K), or 91% as much. That includes 0.53 W/(m K) of tunnelling, which was calculated again with the walls' scattering added to the modes' widths. Of the heat in those grains, tunnelling aside, half is carried below 156 cm⁻¹ and nine tenths below 346, and the lowest three branches carry 34%. With tunnelling, the conductivity within such a grain is 3.97 W/(m K) along a, 3.97 along b and 4.56 along c. Tunnelling isn't calculated again for the mean values without four-phonon scattering and with one isotope of each element, but is held at 0.53 W/(m K).", "By the fitted force constants, the lowest optical mode at Γ is 36 cm⁻¹, with 99% of its kinetic energy on O (51% on O1 and 48% on O2); and the lowest mode of the waves that double the cell, at q = (1/2, 1/2, 0), is 49 cm⁻¹, with 82% of its kinetic energy on O (41% on O2 and 41% on O1) and 18% on Sr. Under 40 cm⁻¹ the fit can be off by tens of cm⁻¹, and can hide a weak instability. A mode can be low because its atoms are heavy, so these shares needn't show which atom is held most loosely.", "In its harmonic spectrum, by frozen waves, a mode at Γ or on the zone's boundary is too soft, beside the calculation's noise, to be sure of its frequency or that it's real.", "The remaining notes are on the crystal's structure and ground state.", "The crystal's relaxation began in space group P4_2/n with 40 atoms in the primitive cell, and ended within 0.03 Å of the higher symmetry of space group I4/m.", "The Ru ions lie on a symmetry axis and, by a rough count from the net moment, may have their d level partly filled, and no run started from a Jahn–Teller distortion that alternates from ion to ion. So r²SCAN could have missed a gap that needs such a distortion, or an order of the orbitals or charges.", "The ground state leaves out spin–orbit coupling, which is strong on Ru, and can change or remove the moments, and with them the order and any gap."]}, "run_times": {"this_property": ["Drawing of randomly displaced supercells: 3 s on 4 vCPUs (AMD EPYC).", "r²SCAN single point, 36 runs (spin-polarised): from 3.2 min (120 atoms, 18 k-points) to 13 min (200 atoms, 24 k-points) on 16 vCPUs (AMD EPYC), summing to 4.1 h.", "phono3py and FourPhonon, phonon Boltzmann transport with three-phonon scattering and randomly sampled four-phonon processes, after a fit of force constants to given forces (10 atoms, 810 three-phonon q-points): 3.6 min on 16 vCPUs (AMD EPYC).", "Together these used 67 vCPU-hours."]}}